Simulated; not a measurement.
{"formula": "Sb4O5Cl2", "space_group": "P2_1/c", "property": "electronic permittivity and Born charges", "method": {"name": "HSE06 perturbation theory, with the ions held, on the structure from r²SCAN+rVV10", "program": "dft", "known_error": "In our tests of HSE06 on 19 crystals without moments, the electronic permittivity was typically 2% from the measured one, and at worst 35% too low."}, "notes": ["Those differ slightly, which adds to the error of any difference between the runs, and can by itself fail a check.", "The indices and the reflectance, at normal incidence, hold well below the gap and above the vibrations, and the polarisability is by Clausius and Mossotti's relation. A single permittivity is a mean over directions, and the single index and the reflectance follow from the mean electronic permittivity. The principal indices are listed lowest first, and the birefringence is their spread.", "Tensors have x along a and y in the plane of a and b, and a Born tensor is that of the atom at its site's listed position, with a row for each direction of the field. An element's sites are numbered in the structure's order.", "The structure's stability wasn't tested in HSE06.", "The values leave out spin–orbit coupling.", "The remaining notes are on the crystal's structure and ground state.", "The gap in r²SCAN+rVV10 is typically 20 to 30% too narrow, by our tests.", "With spin–orbit coupling a gap in r²SCAN+rVV10 is usually too narrow, so it needn't be nearer the real one than the gap without."], "caution": "Some of these results are doubtful; see the notes after them.", "values": {"electronic_permittivity": 4.55, "refractive_index": 2.13, "principal_refractive_indices": [2.083, 2.134, 2.18], "birefringence": 0.097, "reflectance_below_the_gap": 0.131, "electronic_polarisability_Å3_per_formula_unit": 27.5, "electronic_permittivity_tensor": [[4.42, 0, -0.1], [0, 4.75, 0], [-0.1, 0, 4.47]], "born_charges_e": [{"site": "Sb1", "mean": 4.26, "tensor": [[3.93, 0.07, -0.34], [0.25, 4.37, 0.24], [-0.46, 0.29, 4.47]]}, {"site": "Sb2", "mean": 3.91, "tensor": [[3.99, -0.51, -0.09], [-0.9, 4.06, 0.35], [0.05, 0.06, 3.69]]}, {"site": "O1", "mean": -2.38, "tensor": [[-2.06, -1.15, -0.67], [-2.0, -3.49, -1.31], [-0.82, -0.92, -1.58]]}, {"site": "O2", "mean": -2.56, "tensor": [[-2.47, -0.5, 0.59], [-1.23, -1.94, -0.82], [0.95, -0.92, -3.29]]}, {"site": "O3", "mean": -2.56, "tensor": [[-2.49, 0.86, 0.08], [1.7, -2.57, 0.97], [-0.25, 1.49, -2.61]]}, {"site": "Cl", "mean": -1.87, "tensor": [[-1.94, 0.66, 0.09], [0.47, -2.18, 0.12], [0.13, 0.22, -1.48]]}]}, "structure": {"cell": {"a": 6.246, "b": 5.135, "c": 13.42, "beta": 98.51}, "sites": [["Sb", "4e", 0.1874, 0.223, 0.5536], ["Sb", "4e", 0.2074, 0.6143, 0.8001], ["O", "2a", 0, 0, 0], ["O", "4e", 0.0708, 0.0072, 0.4186], ["O", "4e", 0.0728, 0.1632, 0.2098], ["Cl", "4e", 0.4879, 0.2073, 0.885]], "relaxed_in": "r²SCAN+rVV10", "starting_structure": "a measured one from the Crystallography Open Database"}, "ground_state": {"method": "r²SCAN+rVV10", "program": "dft", "energy_above_hull_meV_per_atom": 0, "magnetic_order": "none"}, "notes_on_the_results": {"notes": ["The field's k-mesh was a little too coarse. So HSE06's response is corrected by two thirds of the change that r²SCAN shows from that mesh to a converged one, since HSE06's electronic permittivity changed by about that share in our tests. Uncorrected, the mean electronic permittivity is 4.49.", "Light that passes straight through the layers has indices of 2.121 and 2.180, which differ by 0.059."]}, "run_times": {"this_property": ["HSE06 single point (22 atoms, 9 k-points): 15 s on 16 vCPUs (AMD EPYC).", "HSE06 DFPT permittivity and Born charges with their ground state (22 atoms, 9 k-points): 13 min on 16 vCPUs (AMD EPYC).", "r²SCAN DFPT permittivity and Born charges with their ground state (22 atoms, 9 k-points): 64 s on 16 vCPUs (AMD EPYC).", "r²SCAN DFPT permittivity and Born charges with their ground state (22 atoms, 24 k-points, further k-points of its own for the field's response): 33 s on 16 vCPUs (AMD EPYC).", "Together these used 3.9 vCPU-hours."]}}